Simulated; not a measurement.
{"formula": "Sb4Se3S3", "space_group": "Pmc2_1", "property": "spin–orbit splittings at the band edges", "method": {"name": "r²SCAN with spin–orbit coupling", "program": "dft", "known_error": "In our tests on 11 semiconductors with no atom heavier than tellurium, r²SCAN's split-off energies were typically 5% under the measured ones (in Carrier and Wei, arXiv:cond-mat/0403409), while its gaps are usually too narrow, and its spin splittings have had only one test against measurement (Sakano et al., arXiv:1205.3005)."}, "notes": ["The bands, and so the gap, were made self-consistent with spin–orbit coupling, with no atom moved.", "Coordinates of k are in the reciprocal axes of the conventional cell.", "The remaining notes are on the crystal's structure and ground state.", "Without spin–orbit coupling, a narrow gap in r²SCAN+rVV10 of a compound of Sb, Te, Hg or Tl can be too wide as well as too narrow."], "structure": {"cell": {"a": 3.913, "b": 11.407, "c": 11.611}, "sites": [["Sb", "2a", 0, 0.0885, 0], ["Sb", "2a", 0, 0.2937, 0.3222], ["Sb", "2b", 0.5, 0.2098, 0.6225], ["Sb", "2b", 0.5, 0.4212, 0.9395], ["Se", "2a", 0, 0.049, 0.6869], ["Se", "2a", 0, 0.3815, 0.5285], ["Se", "2b", 0.5, 0.1233, 0.4152], ["S", "2a", 0, 0.3099, 0.8472], ["S", "2b", 0.5, 0.1968, 0.0932], ["S", "2b", 0.5, 0.4454, 0.2651]], "relaxed_in": "r²SCAN+rVV10", "starting_structure": "a calculated one from the Materials Project"}, "values": {"r²SCAN_gap_without_the_coupling_eV": 1.18, "r²SCAN_gap_with_the_coupling_eV": 1.1, "valence_top_at": "near k = (0, 0.15, 0.33)", "conduction_bottom_at": "near k = (0, 0.42, 0)", "valence_spin_splitting_meV": 11, "conduction_spin_splitting_meV": 33, "conduction_spin_splitting_coefficient_α_eV_Å": 0.45}, "measured": ["Measured on Sb4(SeS)3 (alloy, Pnma): band gap 1.33 eV (nanostructure, optical absorption)."], "ground_state": {"method": "r²SCAN+rVV10", "program": "dft", "energy_above_hull_meV_per_atom": 7, "magnetic_order": "none"}, "notes_on_the_results": {"notes": ["Without the coupling, neither edge is a threefold level that lies clear of the other bands, so no split-off energy is given.", "Spins at the valence edge: the band's two branches lie 11 meV apart. The edge lies 0.121 Å⁻¹ from the zone-boundary point k = (0, 0, 0.5), where time reversal makes them meet, and 41 meV higher than the band there. That is more than the splitting, so the edge has been moved by something else, and no linear coefficient describes it.", "Spins at the conduction edge: the band's two branches lie 33 meV apart. The edge lies 0.046 Å⁻¹ from the zone-boundary point k = (0, 0.5, 0), where time reversal makes them meet, and 13 meV lower than the band there. Near that point they part by 2αk, with a linear coefficient α of 0.45 eV Å along [0 1 0], 0.13 along [1 0 0], and next to nothing at right angles to both. The spins keep mostly to one axis, along [1 0 0]. Their component along it makes up 97% of their squared length, with each direction of k weighted by its splitting squared. But the spin–orbit field that splits the branches keeps less to one axis than the spins do, since they follow it more fully along some axes than along others. The field's share, which is the largest α² over the sum of α² along α's three principal axes, is 92%, and counts as the overall share. Rashba's pattern makes up 68% of the spins' squared length, with the same weights."]}, "run_times": {"this_property": ["r²SCAN single point, 2 runs (20 atoms): 11 s (20 k-points) and 1.7 min (90 k-points) on 4 vCPUs.", "r²SCAN single point with band energies, 2 runs (20 atoms, 20 k-points): 28 s (bands at 51 k-points) and 37 s (bands at 60 k-points) on 16 vCPUs.", "r²SCAN single point with band energies (20 atoms, 20 k-points, bands at 13 k-points): 23 s on 4 vCPUs (AMD EPYC 9R45).", "r²SCAN+SOC single point with band energies (20 atoms, 20 k-points, with a search for the band edges over many further k-points): 2.5 min on 16 vCPUs (AMD EPYC).", "Together these used 66 vCPU-minutes."]}}